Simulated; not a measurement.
{"formula": "Ba4SiP4", "space_group": "P4_2/nmc", "property": "spin–orbit splittings at the band edges", "method": {"name": "r²SCAN with spin–orbit coupling", "program": "dft", "known_error": "In our tests on 11 semiconductors with no atom heavier than tellurium, r²SCAN's split-off energies were typically 5% under the measured ones (in Carrier and Wei, arXiv:cond-mat/0403409), while its gaps are usually too narrow, and its spin splittings have had only one test against measurement (Sakano et al., arXiv:1205.3005)."}, "notes": ["The bands, and so the gap, were made self-consistent with spin–orbit coupling, with no atom moved.", "The crystal has an inversion, which with time reversal keeps every level twofold, so no band's spins are split.", "Coordinates of k are in the reciprocal axes of the conventional cell."], "caution": "The crystal's structure or ground state is in some doubt; see the notes after the results.", "values": {"r²SCAN_gap_without_the_coupling_eV": 0.61, "r²SCAN_gap_with_the_coupling_eV": 0.57, "valence_top_at": "Γ", "conduction_bottom_at": "near k = (0, 0, 0.27)", "valence_spin_splitting_meV": 0, "valence_spin_splitting_coefficient_α_eV_Å": 0, "conduction_spin_splitting_meV": 0, "conduction_spin_splitting_coefficient_α_eV_Å": 0}, "structure": {"origin_choice": 2, "cell": {"a": 9.114, "c": 6.65}, "sites": [["Ba", "8g", 0.25, 0.0203, 0.5718], ["Si", "2a", 0.75, 0.25, 0.75], ["P", "8g", 0.25, 0.538, 0.0604]], "relaxed_in": "r²SCAN+rVV10", "starting_structure": "a calculated one from the Alexandria database"}, "ground_state": {"method": "r²SCAN+rVV10", "program": "dft", "energy_above_hull_meV_per_atom": 32, "magnetic_order": "none"}, "notes_on_the_results": {"notes": ["Without the coupling, neither edge is a threefold level that lies clear of the other bands, so no split-off energy is given.", "The remaining notes are on the crystal's structure and ground state.", "The crystal lies 32 meV per atom above another structure of this formula, one from the Materials Project in space group P-43n.", "At its size, the gap in r²SCAN+rVV10 is typically 20 to 40% too narrow, by our tests, and can be under half the real one."]}, "run_times": {"this_property": ["r²SCAN single point, 2 runs (18 atoms): 10 s (16 k-points) and 16 s (72 k-points) on 4 vCPUs (AMD EPYC).", "r²SCAN single point with band energies (18 atoms, 54 k-points, bands at 48 k-points): 14 s on 16 vCPUs (AMD EPYC).", "r²SCAN single point with band energies (18 atoms, 54 k-points, bands at 9 k-points): 19 s on 4 vCPUs (AMD EPYC).", "r²SCAN+SOC single point with band energies (18 atoms, 36 k-points, with a search for the band edges over many further k-points): 32 s on 16 vCPUs (AMD EPYC).", "Together these used 15 vCPU-minutes."]}}